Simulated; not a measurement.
{"formula": "Zn2Mn3O8", "space_group": "C2/m", "property": "infrared spectrum", "method": {"name": "r²SCAN+U (U = 1.7 eV on Mn), from the harmonic vibrations at Γ and the Born charges, with those charges from Berry phases, and with the electronic permittivity in HSE06", "program": "dft", "known_error": "In our tests of r²SCAN on 200 measured infrared and Raman lines of 41 crystals, half of the frequencies were within 1.6% and nine in ten within 7%, soft ones worst, but no intensity was compared with a measurement; none of those tests was on a magnet."}, "notes": ["In our tests HSE06's electronic permittivity was 5% below the measured one in MnO, and 7 to 25% below PBEsol+U's in four oxides.", "By symmetry, the optical modes are 10Ag + 8Bg, seen in Raman spectra alone; and 7Au + 11Bu, seen in infrared spectra alone.", "Only a few kinds of bond are examined in naming a mode's motion, so it may also stretch others.", "The lines are at their harmonic, transverse frequencies. Stability away from Γ wasn't calculated. Intensities are areas, averaged over directions and for a mole of the formula as it's written. A relative one has the largest as 100, and is null where symmetry forbids the line. Brackets give the direction of the field that is absorbed. Only the main shares of the kinetic energy are given.", "The remaining notes are on the crystal's structure and ground state.", "In our tests on oxides, the gap in r²SCAN with a U missed measured ones by 0.5 eV on average, and was about as often too wide as too narrow.", "r²SCAN+U can choose the wrong magnetic order, or give one to a crystal that really has none."], "caution": "Some of these results are doubtful; see the notes after them.", "values": {"infrared_active_lines": 18, "strongest_line_cm-1": 465, "its_intensity_km_per_mol": 2515, "total_intensity_km_per_mol": 11324, "highest_polar_longitudinal_frequency_cm-1": 749, "lines": [{"frequency_cm-1": 134, "symmetry": "Ag", "relative_intensity": null, "raman_active": true, "kinetic_energy": "Zn 98%"}, {"frequency_cm-1": 166, "symmetry": "Au (∥ b)", "relative_intensity": 2, "raman_active": false, "kinetic_energy": "Zn 63%, Mn 26%"}, {"frequency_cm-1": 172, "symmetry": "Bu (⊥ b)", "relative_intensity": 13, "raman_active": false, "kinetic_energy": "Zn 65%, Mn 19%, O 17%"}, {"frequency_cm-1": 180, "symmetry": "Bg", "relative_intensity": null, "raman_active": true, "kinetic_energy": "Zn 80%"}, {"frequency_cm-1": 190, "symmetry": "Ag", "relative_intensity": null, "raman_active": true, "kinetic_energy": "Zn 92%"}, {"frequency_cm-1": 214, "symmetry": "Bu (⊥ b)", "relative_intensity": 8, "raman_active": false, "kinetic_energy": "Zn 47%, Mn 27%, O 25%"}, {"frequency_cm-1": 231, "symmetry": "Bg", "relative_intensity": null, "raman_active": true, "kinetic_energy": "O 50%, Mn 49%"}, {"frequency_cm-1": 254, "symmetry": "Bu (⊥ b)", "relative_intensity": 8, "raman_active": false, "kinetic_energy": "Mn 64%, O 20%, Zn 17%"}, {"frequency_cm-1": 294, "symmetry": "Ag", "relative_intensity": null, "raman_active": true, "kinetic_energy": "O 91%"}, {"frequency_cm-1": 300, "symmetry": "Au (∥ b)", "relative_intensity": 6, "raman_active": false, "kinetic_energy": "Mn 80%, O 16%"}, {"frequency_cm-1": 310, "symmetry": "Bg", "relative_intensity": null, "raman_active": true, "kinetic_energy": "Mn 62%, O 22%, Zn 16%"}, {"frequency_cm-1": 326, "symmetry": "Bg", "relative_intensity": null, "raman_active": true, "kinetic_energy": "O 54%, Mn 45%"}, {"frequency_cm-1": 351, "symmetry": "Au (∥ b)", "relative_intensity": 0, "raman_active": false, "kinetic_energy": "O 98%", "motion": "stretches Zn–O"}, {"frequency_cm-1": 354, "symmetry": "Bu (⊥ b)", "relative_intensity": 14, "raman_active": false, "kinetic_energy": "O 71%, Mn 25%"}, {"frequency_cm-1": 405, "symmetry": "Bu (⊥ b)", "relative_intensity": 18, "raman_active": false, "kinetic_energy": "O 65%, Mn 35%"}, {"frequency_cm-1": 442, "symmetry": "Ag", "relative_intensity": null, "raman_active": true, "kinetic_energy": "Mn 56%, O 41%"}, {"frequency_cm-1": 453, "symmetry": "Ag", "relative_intensity": null, "raman_active": true, "kinetic_energy": "O 89%"}, {"frequency_cm-1": 457, "symmetry": "Bg", "relative_intensity": null, "raman_active": true, "kinetic_energy": "O 93%", "motion": "stretches Mn–O"}, {"frequency_cm-1": 462, "symmetry": "Bu (⊥ b)", "relative_intensity": 9, "raman_active": false, "kinetic_energy": "Mn 59%, O 39%"}, {"frequency_cm-1": 465, "symmetry": "Au (∥ b)", "relative_intensity": 100, "raman_active": false, "kinetic_energy": "O 78%, Mn 22%", "motion": "stretches Mn–O"}, {"frequency_cm-1": 468, "symmetry": "Bg", "relative_intensity": null, "raman_active": true, "kinetic_energy": "O 88%", "motion": "stretches Mn–O"}, {"frequency_cm-1": 474, "symmetry": "Bu (⊥ b)", "relative_intensity": 99, "raman_active": false, "kinetic_energy": "O 72%, Mn 28%", "motion": "stretches Mn–O"}, {"frequency_cm-1": 498, "symmetry": "Au (∥ b)", "relative_intensity": 71, "raman_active": false, "kinetic_energy": "O 83%, Mn 17%", "motion": "stretches Mn–O"}, {"frequency_cm-1": 505, "symmetry": "Bu (⊥ b)", "relative_intensity": 28, "raman_active": false, "kinetic_energy": "O 94%", "motion": "stretches Mn–O"}, {"frequency_cm-1": 517, "symmetry": "Ag", "relative_intensity": null, "raman_active": true, "kinetic_energy": "O 97%", "motion": "stretches Mn–O"}, {"frequency_cm-1": 521, "symmetry": "Bg", "relative_intensity": null, "raman_active": true, "kinetic_energy": "O 94%", "motion": "stretches Mn–O"}, {"frequency_cm-1": 536, "symmetry": "Au (∥ b)", "relative_intensity": 10, "raman_active": false, "kinetic_energy": "O 89%", "motion": "stretches Zn–O and Mn–O"}, {"frequency_cm-1": 564, "symmetry": "Ag", "relative_intensity": null, "raman_active": true, "kinetic_energy": "O 85%"}, {"frequency_cm-1": 587, "symmetry": "Bu (⊥ b)", "relative_intensity": 24, "raman_active": false, "kinetic_energy": "O 72%, Mn 27%", "motion": "stretches Mn–O"}, {"frequency_cm-1": 607, "symmetry": "Bg", "relative_intensity": null, "raman_active": true, "kinetic_energy": "O 95%", "motion": "stretches Mn–O and Zn–O"}, {"frequency_cm-1": 608, "symmetry": "Ag", "relative_intensity": null, "raman_active": true, "kinetic_energy": "O 93%", "motion": "stretches Mn–O"}, {"frequency_cm-1": 616, "symmetry": "Au (∥ b)", "relative_intensity": 4, "raman_active": false, "kinetic_energy": "O 95%", "motion": "stretches Mn–O"}, {"frequency_cm-1": 623, "symmetry": "Bu (⊥ b)", "relative_intensity": 11, "raman_active": false, "kinetic_energy": "O 92%", "motion": "stretches Mn–O"}, {"frequency_cm-1": 657, "symmetry": "Ag", "relative_intensity": null, "raman_active": true, "kinetic_energy": "O 99%", "motion": "stretches Mn–O and Zn–O"}, {"frequency_cm-1": 679, "symmetry": "Bu (⊥ b)", "relative_intensity": 26, "raman_active": false, "kinetic_energy": "O 74%, Mn 25%", "motion": "stretches Mn–O"}, {"frequency_cm-1": 721, "symmetry": "Ag", "relative_intensity": null, "raman_active": true, "kinetic_energy": "O 95%", "motion": "stretches Mn–O and Zn–O"}]}, "structure": {"cell": {"a": 9.71, "b": 5.685, "c": 4.921, "beta": 101.6}, "sites": [["Zn", "4i", 0.2929, 0, 0.9021], ["Mn", "2a", 0, 0, 0], ["Mn", "4h", 0, 0.2551, 0.5], ["O", "4i", 0.1007, 0, 0.3684], ["O", "4i", 0.3943, 0, 0.6003], ["O", "8j", 0.115, 0.227, 0.865]], "relaxed_in": "r²SCAN+U (U = 1.7 eV on Mn)", "starting_structure": "a calculated one from the Open Quantum Materials Database"}, "ground_state": {"method": "r²SCAN+U", "program": "dft", "energy_above_hull_meV_per_atom": 10, "magnetic_order": "ferromagnetic", "kind_of_order_is_decided_in_this_method": false}, "notes_on_the_results": {"notes": ["The second strongest line, at 474 cm⁻¹, is 99% as strong as the strongest, so a small error could make them change places.", "The Born charges, as means over directions and each element's atoms, are 2.53 for Zn, 3.99 for Mn and −2.13 for O. A line's dipole needn't follow from the mean Born charges, since their principal values run from 2.18 to 3.20 for Zn, from 1.71 to 6.25 for Mn and from −3.33 to −0.78 for O.", "The remaining notes are on the crystal's structure and ground state.", "The crystal lies 10 meV per atom above another structure of this formula, one built by analogy with a form of Co₂Mn₃O₈, in space group Pmn2_1.", "The magnetic order is undecided, since the lowest states are too close to rank with confidence.", "The gap depends on the order: in r²SCAN+U and on the same k-points, another state, with opposed spins and no net moment, has a gap that is 0.11 eV wider."]}, "run_times": {"this_property": ["r²SCAN+U finite-difference Γ-point phonons with their ground state (13 atoms, 135 k-points, spin-polarised): 2.9 min on 16 vCPUs (AMD EPYC).", "r²SCAN+U single point with Berry-phase polarisation, 8 runs (13 atoms, 150 k-points, spin-polarised): 23 to 39 s each on 4 vCPUs (AMD EPYC), summing to 4.7 min.", "r²SCAN+U single point with Berry-phase polarisation, 16 runs (13 atoms, 150 k-points, spin-polarised): 13 to 22 s each on 16 vCPUs (AMD EPYC), summing to 4.4 min.", "HSE06 single point (13 atoms, 36 k-points, spin-polarised): 22 s on 16 vCPUs (AMD EPYC).", "HSE06 DFPT permittivity and Born charges with their ground state (13 atoms, 36 k-points, further k-points of its own for the field's response, spin-polarised): 5.4 min on 16 vCPUs (AMD EPYC).", "Together these used 3.8 vCPU-hours."]}}